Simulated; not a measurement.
{"step": "AlH3* + CuI* → AlH3I* + Cu*", "face": "η₂-CuAl(001)", "about": "Part of a network of reactions for the thermal atomic layer deposition of CuAl on itself. The slab was cut from the crystal at rev-vdW-DF2's lattice (a = 12.064, b = 4.085, c = 6.914 Å), and is 11.3 Å thick, with its lowest 70% of atoms held and Al and Cu outermost. That cell is monoclinic, with β = 124.9°. In rev-vdW-DF2 it had the lowest surface energy of 43 endings of 6 low-index faces that aren't polar, each in its smallest cell, at chemical potentials midway between those of the film's equilibria with its two neighbouring solids. In rev-vdW-DF2's tests of this slab with Cl, CO and an adatom, a finer k-mesh than the energies' moved an energy of adsorption by up to 0.02 eV (1.6%), a wider cell (where the site was the same) by 0.01 eV (1.1%), and more held layers by 0.05 eV (3.6%), where the percentages are of those energies' mean size. The film is taken to be this form of the crystal, though it may grow in another, or be amorphous.", "method": "Plane-wave PAW DFT in our DFT code. rev-vdW-DF2 made the structures and vibrations, from starts that learned potentials proposed, and r²SCAN+rVV10, optB88-vdW and RPBE are single points on those structures. optB88-vdW is close kin to rev-vdW-DF2, so their agreement shows little, and RPBE has no dispersion, so it binds large fragments too weakly. A star marks what is adsorbed. Each fragment is alone in its cell on a clean face, where a film that grows is crowded and rough. Energies are electronic, with no zero-point energy unless they say so. The slab is Al60Cu55, with its lowest 80 atoms held, in a cell of 1.23 nm² by 27.5 Å, with a dipole correction. Its k-mesh is 2×2 shifted for structures and 3×3 shifted for energies, which are extrapolated from a Gaussian smearing of 0.2 eV. Each energy had a search for lower electronic states. rev-vdW-DF2's also tested for a magnet, and the other methods have spin only where it found one. Wavenumbers are with the slab held still, so by the reduced mass the stretch of a bond to one of its atoms is too low, by up to about half where that atom is much the lighter. Reactants and products are each at their lowest found, and apart, from runs that aren't among those timed here. For a metal complex that any cycle doses, a whole silane, H2, O2, O3 and N2O, that is only among the forms in which it lands from the gas. Atoms count as bonded within 1.22 times the sum of their covalent radii plus 0.1 Å, and hollows of different stacking aren't told apart.", "search": "The learned potential PET-MAD began 18 scans and 40 guesses with the bonds half made, and refined the lowest, which it also tried at 24 other places. Another learned potential climbed from 32 copies of the lowest tops. DFT tried 2 of the lowest paths, and a lower one may exist. Moves between sites and conformers are taken to be faster than the step. One calculator jumped between all these structures, which is the likely cause of any warning on its trajectory's energy.", "known_errors": ["Against 15 barriers of small molecules on Ru, Rh, Ir and NiAl, derived from measurements (three are those of functionals that match molecular beams, one of them RPBE), the mean absolute error was 0.41 eV (46% of the mean size) in rev-vdW-DF2, 0.50 (55%) in r²SCAN+rVV10, 0.35 (39%) in optB88-vdW and 0.16 (18%) in RPBE. On average rev-vdW-DF2 put the 7 from the gas 0.56 eV (77%) too low, the 5 splittings on the surface 0.29 eV (31%) too low and the 3 recombinations 0.28 eV (22%) too high. In rev-vdW-DF2, 29 differences between them of over 0.2 eV (0.87 on average) were 58% off, and 86% had the right sign. So rev-vdW-DF2 missed our pass mark (0.2 eV and 25%, with differences under 50% off and 85% right in sign). RPBE met it. Trends between faces are barely tested. No measured case had a halogen, a precursor or a large ligand, or was on Mo or a silicide.", "In all 26 whole reactions that were checked against tabulated enthalpies (of metal halides, carbonyls and RuO₄), all four methods put the way from the gaseous precursor to the film too far uphill, by a mean 1.6 to 1.9 eV a molecule (47% to 57% of the mean size). Their spread doesn't show this error, and how it's shared among the steps is unknown.", "A random 162 steps were searched again on PET-MAD alone, about three times as hard and from another seed. In rev-vdW-DF2 its top was over 0.1 eV lower (about 14% of a typical barrier) in 24, and that much higher in 11. Only 10 of the lower ones were converged saddles that lead to the products, and those were at most 0.5 eV lower.", "As a test of the program alone, VASP made r²SCAN+rVV10 single points on the same structures for 1099 steps of smaller fragments without spin. Its barriers differed from our DFT code's by a mean 0.004 eV (0.6% of their mean size), and by at most 0.03."], "outcome": "The top is a saddle that was converged on DFT's forces, with a negative curvature along its mode. DFT relaxations from its two sides gave the structures before and after it. Those could stop at 0.05 eV/Å, so either may be a shelf and no true minimum.", "top_above_the_reactants_eV": {"rev-vdW-DF2": 0.73, "r²SCAN+rVV10": 0.77, "optB88-vdW": 0.75, "RPBE": 0.88, "range": "0.15 eV, 19% of their mean size (0.04 eV without RPBE)"}, "reaction_energy_eV": {"rev-vdW-DF2": 0.3, "r²SCAN+rVV10": 0.39, "optB88-vdW": 0.26, "RPBE": 0.21, "range": "0.18 eV, 62% of their mean size (0.13 eV without RPBE)", "signs": "agree"}, "rates": {"about": "By transition-state theory, at kT/h over the highest in free energy of the top and the two sides, with no tunnelling, diffusion or count of equivalent paths. Where two fragments meet, a constant is per site, and is to be multiplied by both coverages. The adsorbate's atoms vibrate harmonically on a rigid slab, with imaginary modes and those under 50 cm⁻¹ raised to that, which understates the entropy of what is loosely bound.", "°C": [200, 300, 400], "forward": {"rev-vdW-DF2_zero_point_change_to_the_top_eV": -0.01, "rev-vdW-DF2_prefactor_over_the_top_at_300_°C_per_s": "7.0e+11", "log10_rate_constant_per_s": {"rev-vdW-DF2": [4.2, 5.6, 6.5], "r²SCAN+rVV10": [3.8, 5.2, 6.2], "optB88-vdW": [4.0, 5.4, 6.3], "RPBE": [2.6, 4.2, 5.3], "range": [1.6, 1.4, 1.2], "range_without_RPBE": [0.4, 0.4, 0.3]}}, "backward": {"rev-vdW-DF2_zero_point_change_to_the_top_eV": -0.05, "rev-vdW-DF2_prefactor_over_the_top_at_300_°C_per_s": "2.2e+12", "log10_rate_constant_per_s": {"rev-vdW-DF2": [8.3, 9.0, 9.5], "r²SCAN+rVV10": [8.8, 9.4, 9.9], "optB88-vdW": [7.6, 8.5, 9.1], "RPBE": [5.7, 6.9, 7.7], "range": [3.1, 2.5, 2.2], "range_without_RPBE": [1.2, 0.9, 0.8]}}}, "in_rev-vdW-DF2": {"apart": {"AlH3*": "Al to 3 Al and 2 Cu; H to 1 Al (×2)", "CuI*": "Cu to 3 Al and 2 Cu; I to 1 Al", "AlH3I*": "Al to 3 Al and 2 Cu; H to 1 Al (×3)", "Cu*": "Cu to 3 Al and 2 Cu"}, "along_the_path": {"before": {"eV_against_the_top_on_the_structures_mesh": -0.44, "parting_Cu5–I6_Å": 2.57, "forming_Al1–I6_Å": 5.24, "bonded": "Al to 3 Al and 2 Cu; H to 1 Al (×3); Cu to 3 Al and 2 Cu; I to 1 Al"}, "top": {"eV_against_the_top_on_the_structures_mesh": 0.0, "parting_Cu5–I6_Å": 3.77, "forming_Al1–I6_Å": 3.95, "bonded": "Al to 3 Al and 2 Cu; H to 1 Al (×3); Cu to 3 Al and 2 Cu; I to 1 Al and 1 Cu"}, "after": {"eV_against_the_top_on_the_structures_mesh": -0.35, "parting_Cu5–I6_Å": 6.01, "forming_Al1–I6_Å": 2.52, "bonded": "Al to 3 Al and 2 Cu; H to 1 Al (×3); Cu to 3 Al and 2 Cu"}}, "at_the_top": {"bonds_to_the_slab_Å": {"Al1–Cu(s)": [2.48, 2.73], "Al1–Al(s)": [2.64, 2.65, 2.73], "H2–Al(s)": [1.89], "H3–Al(s)": [1.8], "H4–Al(s)": [1.9], "Cu5–Al(s)": [2.43, 2.5, 2.54], "Cu5–Cu(s)": [2.47, 2.55], "I6–Al(s)": [2.74], "I6–Cu(s)": [3.06]}, "own_bonds_Å": {"Al1–H2": 1.71, "Al1–H3": 1.68, "Al1–H4": 1.69}, "bader_charge_e": -1.73, "bader_charges_e": {"Al1": 1.98, "H2": -0.82, "H3": -0.83, "H4": -0.82, "Cu5": -0.64, "I6": -0.59}, "work_function_eV": {"clean": 4.09, "with_it": 4.42}, "d_band_centre_of_the_bonded_atoms_when_clean_eV": -3.64, "largest_move_of_a_slab_atom_Å": 0.27, "wavenumbers_cm-1": "24i 33 96 109 131 146 186 228 236 512 544 569 787 848 1121 1384 1438 1473", "structure_Å": "Al1 0.00 0.00 1.35; H2 -1.55 0.52 1.84; H3 0.84 1.43 1.64; H4 1.20 -1.11 1.80; Cu5 1.20 -6.10 1.09; I6 -1.21 -3.58 2.52; Cu(s) -0.06 -0.07 -1.13; Al(s) 1.19 2.03 -0.03; Cu(s) -1.20 -1.98 -0.09; Al(s) 1.35 -1.88 0.07; Al(s) -2.31 0.31 0.12; Cu(s) 1.21 -5.93 -1.37; Al(s) 3.40 -6.34 -0.07; Al(s) -0.19 -4.23 0.06; Cu(s) 2.33 -4.10 0.00; Al(s) -0.01 -8.03 0.24"}}, "run_times": ["a search for a fragment's poses with the learned potential PET-MAD (119 atoms): 292 s on 16 vCPUs (Intel Xeon).", "a search for a step's saddles with the learned potential PET-MAD (121 atoms): 1,422 s on 16 vCPUs (Intel Xeon).", "rev-vdW-DF2 search for a saddle and its ends in our DFT code, with the learned potential PET-MAD choosing the steps (121 atoms): 1,800 s on 16 vCPUs (Intel Xeon).", "rev-vdW-DF2 relaxation of a slab in our DFT code (115 atoms): 109 s on 16 vCPUs (Intel Xeon).", "rev-vdW-DF2 single point on a slab in our DFT code, with a search for lower electronic states, 3 runs (115 to 121 atoms): 61 to 696 s each on 16 vCPUs (AMD EPYC, Intel Xeon).", "r²SCAN+rVV10 single point on a slab in our DFT code, with a search for lower electronic states, 2 runs (115 to 121 atoms): 171 to 214 s each on 16 vCPUs (AMD EPYC).", "optB88-vdW single point on a slab in our DFT code, with a search for lower electronic states, 2 runs (115 to 121 atoms): 127 to 266 s each on 16 vCPUs (Intel Xeon).", "RPBE single point on a slab in our DFT code, with a search for lower electronic states, 2 runs (115 to 121 atoms): 43 to 74 s each on 16 vCPUs (AMD EPYC, Intel Xeon).", "searches for saddles and their ends with a learned potential, and not DFT (121 atoms): 17 s on one shared H100.", "rev-vdW-DF2 force constants of an adsorbate by finite differences in our DFT code (121 atoms): 841 s on 16 vCPUs (AMD EPYC)."]}